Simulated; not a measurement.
{"formula": "ScHfCu10", "space_group": "Pmmm", "property": "electric field gradients and quadrupole couplings", "method": {"name": "r²SCAN", "program": "dft", "known_error": "In our tests on 74 crystals, 83 quadrupole couplings of various elements lay typically 10% from the measured ones, and within 25% four times in five, though small ones can be far off."}, "notes": ["The gradients are for atoms at rest. Vzz is the tensor's principal value of largest size. A coupling is the size of eQVzz/h, for the isotope's tabulated quadrupole moment Q (Stone, IAEA, INDC(NDS)-0833, 2021). A site's number counts its element's sites in the structure's order.", "Spin–orbit coupling is left out, which can move the gradients at and beside Hf. In our tests it moved some heavy elements' by next to nothing, and Bi's in Bi₂Se₃ by over half."], "caution": "Some of these results are doubtful; see the notes after them.", "values": {"sites": {"Sc": {"Vzz_1e21_V_per_m2": 3.67, "asymmetry": 0.09, "isotope": "45Sc", "quadrupole_coupling_size_MHz": 19.5, "highest_NQR_line_MHz": 4.17}, "Hf": {"Vzz_1e21_V_per_m2": 19.0, "asymmetry": 0.11, "isotope": "177Hf", "quadrupole_coupling_size_MHz": 1546, "highest_NQR_line_MHz": 331}, "Cu1": {"Vzz_1e21_V_per_m2": 4.15, "asymmetry": 0.55, "Vzz_axis": "along b", "isotope": "63Cu", "quadrupole_coupling_size_MHz": 22.1, "highest_NQR_line_MHz": 11.6}, "Cu2": {"Vzz_1e21_V_per_m2": 5.02, "asymmetry": 0.38, "Vzz_axis": "along b", "isotope": "63Cu", "quadrupole_coupling_size_MHz": 26.7, "highest_NQR_line_MHz": 13.7}, "Cu3": {"Vzz_1e21_V_per_m2": -4.28, "asymmetry": 0.05, "Vzz_axis": "along a", "isotope": "63Cu", "quadrupole_coupling_size_MHz": 22.8, "highest_NQR_line_MHz": 11.4}, "Cu4": {"Vzz_1e21_V_per_m2": -3.84, "asymmetry": 0.08, "Vzz_axis": "along a", "isotope": "63Cu", "quadrupole_coupling_size_MHz": 20.4, "highest_NQR_line_MHz": 10.2}, "Cu5": {"Vzz_1e21_V_per_m2": 4.62, "asymmetry": 0.43, "Vzz_axis": "at 59° to its shortest bond (to Cu)", "isotope": "63Cu", "quadrupole_coupling_size_MHz": 24.6, "highest_NQR_line_MHz": 12.7}}}, "structure": {"cell": {"a": 4.057, "b": 4.808, "c": 8.342}, "sites": [["Sc", "1a", 0, 0, 0], ["Hf", "1g", 0, 0.5, 0.5], ["Cu", "1d", 0.5, 0, 0.5], ["Cu", "1f", 0.5, 0.5, 0], ["Cu", "2q", 0, 0, 0.3338], ["Cu", "2r", 0, 0.5, 0.1671], ["Cu", "4v", 0.5, 0.2526, 0.2534]], "relaxed_in": "r²SCAN", "starting_structure": "a calculated one from the Alexandria database"}, "ground_state": {"method": "r²SCAN", "program": "dft", "energy_above_hull_meV_per_atom": 68, "magnetic_order": "none"}, "notes_on_the_results": {"notes": ["By Löwdin's projections, Cu2's d orbitals hold 9.77 electrons, and dxy + dx²−y² − (dxz + dyz)/2 − dz² is −0.01, with z along the axis of Vzz; Cu3's d orbitals hold 9.72 electrons, and dxy + dx²−y² − (dxz + dyz)/2 − dz² is −0.02, with z along the axis of Vzz; Cu5's d orbitals hold 9.76 electrons, and dxy + dx²−y² − (dxz + dyz)/2 − dz² is 0.00, with z along the axis of Vzz. These counts move charge from anions to cations, so they compare only between sites with like neighbours, and to about 0.03 electron. A positive imbalance makes Vzz more positive, but uneven p orbitals, which aren't counted, often outweigh it.", "At Sc and Hf, a coarser mesh of k-points may change the gradient by up to a quarter, or by 0.04 × 10²¹ V/m² where it is small."]}, "run_times": {"this_property": ["r²SCAN single point with electric field gradients (12 atoms, 1,144 k-points): 50 s on 16 vCPUs (Intel Xeon).", "r²SCAN single point with electric field gradients (12 atoms, 540 k-points): 39 s on 4 vCPUs (AMD EPYC).", "r²SCAN single point (12 atoms, 540 k-points): 51 s on 4 vCPUs (AMD EPYC).", "Together these used 19 vCPU-minutes."]}}